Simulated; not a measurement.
{"formula": "FeRh6Pt", "space_group": "P-6m2", "property": "magnetocrystalline anisotropy and orbital moments", "method": {"name": "r²SCAN with spin–orbit coupling, in the projected form, by second variation, summed by tetrahedra", "program": "dft", "known_error": "On 20 ferromagnetic metals in our tests, given their measured structures and orders, it had the measured easy direction for 16 and the anisotropy constant within a factor of two for 10, but another order can reverse its sign. r²SCAN has no unique form for spins that can tilt. On 60 random magnets with small cells, in the DFT code but with smearing, older PAW data and coarser k-meshes, the spin–orbit part in its multicollinear form, which we trust less, differed from the projected form's by a median of 21%, and had the other sign for 6. In the projected form, second variation came within 10% of self-consistent runs for 56 of the 58 of those that had both."}, "notes": ["These values belong to the calculated collinear order, which may well not be the real one, and another order would have others.", "With so heavy an element, second variation can be a third off a self-consistent result.", "The anisotropy is for 0 K, and includes the dipolar energy. We haven't tested the orbital moments against measurements.", "An element's sites are numbered as they come in the structure.", "The remaining notes are on the crystal's structure and ground state.", "r²SCAN puts the magnetic metals Cr, Fe and Co too low in energy beside many of their compounds, so one that has been made can seem unstable, most of all where that element is among its competing phases.", "r²SCAN can give a metal moments that are too large, or that the real one lacks, and can choose the wrong order."], "caution": "The crystal's structure or ground state is in some doubt; see the notes after the results.", "values": {"anisotropy_constant_MJ_per_m3": 0.59, "anisotropy_energy_meV_per_magnetic_atom": 0.41, "easy_axis": "a", "hard_axis": "c", "direction_is_clear_of_the_k_point_error": true, "orbital_moments_μB": {"spins along a": {"Fe": 0.062, "Rh1": 0.01, "Rh2": 0.007, "Pt": 0.004}, "spins along [120]": {"Fe": 0.06, "Rh1": 0.008, "Rh2": 0.012, "Pt": -0.002}}}, "structure": {"cell": {"a": 5.401, "c": 4.387}, "sites": [["Fe", "1a", 0, 0, 0], ["Rh", "3j", 0.4999, 0.5001, 0], ["Rh", "3k", 0.8325, 0.1675, 0.5], ["Pt", "1d", "1/3", "2/3", 0.5]], "relaxed_in": "r²SCAN", "starting_structure": "a calculated one from the Alexandria database"}, "ground_state": {"method": "r²SCAN", "program": "dft", "energy_above_hull_meV_per_atom": 61, "magnetic_order": "antiferromagnetic", "kind_of_order_is_decided_in_this_method": false}, "notes_on_the_results": {"notes": ["In the calculated order, spins are parallel out to 4.39 Å, and opposed in 2/3 of the Fe–Fe pairs at 5.40 Å and in 2/3 at 6.96 Å. The real crystal's pattern can be another.", "Spin–orbit coupling is added to the collinear state by second variation. In r²SCAN the spin moments within atomic spheres are Fe ±3.50; Rh1 ±0.34 and ±0.08; Rh2 ±0.26 μB. The magnetic atoms are taken to be those of Fe.", "The easiest direction is a. Spins along [120] cost 0.41 meV per magnetic atom more, and along c, the hardest, 0.65. The barrier between the first two is K = 0.59 MJ/m³, to within about 0.09 from the k-points and how they are summed. The order has less symmetry than the crystal, and this is for the domain whose spins are reversed by the shortest step along [110] and kept by that along a.", "In meV per magnetic atom, the energy along [120] less that along a is made of +0.257 from spin–orbit coupling in second variation with smearing, +0.081 from removing the smearing and +0.073 from the dipolar fields between the atoms (without a sample's shape). Half the change in each element's spin–orbit energy is Fe +0.003, Rh −0.099, Pt +0.331. That splits what two elements cause together equally between them, and would add up to the first part if second order were exact.", "Orbital moments are means over a site's atoms, projected on orthogonalised (Löwdin) atomic orbitals, in second variation, and positive where parallel to the atom's spin.", "The dipolar part is summed over the spin density of the run without spin–orbit coupling. It leaves out each atom's field on itself, taking an atom to be all the points that lie nearest to it.", "In its projected form, r²SCAN sees the spin density only along the direction that is being tested, so a tilt of the spins away from that direction has no exchange field.", "The finest k-mesh has 1,728 points. The directions' energies are summed on it by tetrahedra, which have no smearing but converge more slowly with the k-mesh. The density, the spin and orbital moments and the elements' shares have a Gaussian smearing of 0.1 eV. The PAW data and the cutoff, of 627 eV, are the defaults of the DFT code.", "The remaining notes are on the crystal's structure and ground state.", "The magnetic order is undecided, since the lowest states are too close to rank with confidence."]}, "run_times": {"this_property": ["r²SCAN single point (16 atoms, 216 k-points, spin-polarised): 36 s on 8 vCPUs (Intel Xeon).", "NumPy and SciPy, dipolar sum over the spin density: 5 s on 8 vCPUs (Intel Xeon).", "r²SCAN single point with force-theorem magnetic anisotropy, continued from the converged state (16 atoms, 216 k-points, 1,728-point k-mesh for the non-self-consistent bands, spin-polarised): 15 min on 8 vCPUs (Intel Xeon).", "Together these used 2.1 vCPU-hours."]}}